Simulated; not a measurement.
{"formula": "Cu2NiSbS4", "space_group": "I-42m", "property": "band gap", "method": {"name": "HSE06, without phonons or spin–orbit coupling", "program": "dft", "known_error": "In our tests HSE06 left no gap in two magnets that are measured to have one of about 1 eV or more."}, "notes": ["The calculation keeps the crystal's symmetry, so it could miss a gap that needs orbitals or charges to order, or atoms to pair.", "The remaining notes are on the crystal's structure and ground state.", "Without a U, r²SCAN can turn an insulating sulfide or selenide with moments into a metal, as r²SCAN did GaV₄S₈ in our tests, though most such metals had no gap in HSE06 either.", "r²SCAN can give a metal moments that are too large, or that the real one lacks, and can choose the wrong order."], "structure": {"cell": {"a": 5.461, "c": 10.321}, "sites": [["Cu", "4d", 0, 0.5, 0.25], ["Ni", "2a", 0, 0, 0], ["Sb", "2b", 0, 0, 0.5], ["S", "8i", 0.2289, 0.2289, 0.1302]], "relaxed_in": "r²SCAN", "starting_structure": "a calculated one from the Alexandria database"}, "values": {"band_gap_eV": 0.0}, "ground_state": {"method": "r²SCAN", "program": "dft", "energy_above_hull_meV_per_atom": 95, "band_gap_eV": 0.0, "band_gap_with_spin_orbit_eV": 0.0, "magnetic_order": "antiferromagnetic"}, "run_times": {"this_property": ["HSE06 single point with band energies (16 atoms, 64 k-points, bands at 10 k-points, spin-polarised): 2.5 min on 16 vCPUs (AMD EPYC).", "HSE06 single point with band energies (16 atoms, 64 k-points, bands at 10 k-points, spin-polarised): 1.9 min on 32 vCPUs (AMD EPYC).", "PBEsol+U single point, 2 runs (16 atoms, 8 k-points, spin-polarised): 11 to 12 s each on 4 vCPUs.", "PBEsol+U search for the lowest filling of the orbitals (16 atoms, 8 k-points, spin-polarised, light settings): 2.6 min on 4 vCPUs (AMD EPYC).", "Together these used 1.9 vCPU-hours."]}}